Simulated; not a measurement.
{"formula": "Zr5Sn", "space_group": "P-62m", "property": "Mössbauer parameters", "of": {"nucleus": "119Sn"}, "method": {"name": "r²SCAN", "program": "dft", "known_error": "In our tests its isomer shifts missed 27 measured ones by 0.12 mm/s on average, and its splittings were typically a quarter off, and too large for tin(II)."}, "notes": ["The parameters are for atoms at rest. Velocities are for the γ ray of 23.87 keV. The splitting has the sign of eQVzz, for the excited level's tabulated quadrupole moment Q of −132 mb (Stone, IAEA, INDC(NDS)-0833, 2021).", "The isomer shift is against CaSnO₃ or SnO₂, from the density at the nucleus by a straight line that is fitted to the measured shifts of 27 sites. How well it ranks similar crystals hasn't been tested.", "Spin–orbit coupling is left out, which can move the gradients at and beside Sn. In our tests it moved some heavy elements' by next to nothing, and Bi's in Bi₂Se₃ by over half."], "caution": "The crystal's structure or ground state is in some doubt; see the notes after the results.", "values": {"sites": {"Sn": {"isomer_shift_mm_per_s": 1.55, "quadrupole_splitting_mm_per_s": 0.51, "Vzz_1e21_V_per_m2": -6.1, "asymmetry": 0, "Vzz_axis": "along c"}}}, "structure": {"cell": {"a": 5.561, "c": 5.135}, "sites": [["Zr", "2c", "1/3", "2/3", 0], ["Zr", "3g", 0.319, 0, 0.5], ["Sn", "1a", 0, 0, 0]], "relaxed_in": "r²SCAN", "starting_structure": "a calculated one from the Alexandria database"}, "ground_state": {"method": "r²SCAN", "program": "dft", "energy_above_hull_meV_per_atom": 84, "magnetic_order": "none"}, "notes_on_the_results": {"notes": ["By Löwdin's projections, Sn's valence shell holds 1.33 s and 3.13 p electrons, of which the p orbital along the axis of Vzz holds 1.07 electrons, and the two across it 1.03 each on average. These counts move charge from anions to cations, so they compare only between sites with like neighbours, and to about 0.03 electron. In our tests an imbalance of under 0.2 electron followed the gradient poorly. In a few test crystals an s electron was worth about +3.6 mm/s of shift, and a p electron −0.4.", "The remaining notes are on the crystal's structure and ground state.", "Another structure of this formula, one from Alexandria in space group Cmmm, lies 51 meV per atom below the crystal."]}, "run_times": {"this_property": ["r²SCAN single point with electric field gradients (6 atoms, 3,600 k-points): 20 s on 16 vCPUs (Intel Xeon).", "r²SCAN single point with electric field gradients (6 atoms, 1,872 k-points): 17 s on 4 vCPUs (AMD EPYC).", "r²SCAN single point (6 atoms, 810 k-points): 19 s on 4 vCPUs (Intel Xeon).", "Together these used 7.7 vCPU-minutes."]}}